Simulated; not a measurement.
{"formula": "MoSe2", "space_group": "P-6m2", "property": "second-order optical susceptibility", "method": {"name": "r²SCAN perturbation theory to third order, for the electrons at low frequency with the ions held, on the structure from r²SCAN+rVV10", "program": "The DFT code, with our own scripts for the figures over directions", "known_error": "In our tests on CdTe, ZnGeP₂, GaAs and ZnO, whose gaps in r²SCAN are under 1.5 eV, the largest entries were 1.2, 1.2, 1.35 and 3.2 times those measured with infrared light (ZnO's by Zu et al., arXiv:2304.14532), and a smaller entry was far rougher."}, "notes": ["The response has local fields but no excitons, and keeps r²SCAN's own gap, which is about 1.5 eV on its k-mesh, though a mesh can miss the band edges.", "d is half of χ⁽²⁾, in Voigt's notation with x along a and z along c. Symmetry, and Kleinman's at low frequency, gives the entries that aren't listed, and all change sign in the inverted crystal.", "A powder's d is Kurtz and Perry's root mean square over orientations, which ignores phase matching. The largest d is a size, without its sign.", "A direction in square brackets is a lattice vector's.", "The remaining notes are on the crystal's structure and ground state.", "The gap in r²SCAN+rVV10 is typically 20 to 30% too narrow, by our tests."], "caution": "The crystal's structure or ground state is in some doubt; see the notes after the results.", "values": {"powder_d_pm_per_V": 3.08, "largest_d_with_pump_and_harmonic_polarised_alike_pm_per_V": 4.46, "light_polarised_for_that_d": "along [1 −1 0]", "d_pm_per_V": {"d22": 4.46}, "refractive_indices_for_light_polarised": {"across c": 3.808, "along c": 2.141}, "miller_ratio_pm_per_V": 0.003}, "measured": ["Measured on MoSe2 (layered, uniaxial, P63/mmc): refractive index 4.21 (at 1550 nm, in the basal plane, spectroscopic ellipsometry).", "Measured on MoSe2 (P63/mmc): refractive index 4.22.", "Measured on MoSe2 (2H, P63/mmc): refractive index 4.83 (at 750 nm, Kramers-Kronig reflectivity).", "Measured on MoSe2 (2H, P63/mmc): refractive index 4.22 (single crystal, in the basal plane, 77 K, long-wavelength limit, n-type)."], "structure": {"cell": {"a": 3.302, "c": 7.165}, "sites": [["Mo", "1a", 0, 0, 0], ["Se", "2h", "1/3", "2/3", 0.2314]], "relaxed_in": "r²SCAN+rVV10", "starting_structure": "a calculated one from the Alexandria database"}, "ground_state": {"method": "r²SCAN+rVV10", "program": "dft", "energy_above_hull_meV_per_atom": 26, "magnetic_order": "none"}, "notes_on_the_results": {"notes": ["Miller's ratio is the powder's d over the cube of the mean linear susceptibility. The run bounds its own numerical error at 0.07 pm/V in an entry of d.", "The remaining notes are on the crystal's structure and ground state.", "In a separate calculation of its elastic constants at 0 K, a strain lowered the structure's energy, so it came out mechanically unstable. These values are for it undistorted.", "The crystal lies 26 meV per atom above another structure of this formula, one from the Materials Project in space group R3m.", "Another structure of this formula, one from the Materials Project in space group P6_3/mmc, lies 20 meV per atom below the crystal."]}, "run_times": {"this_property": ["r²SCAN DFPT Raman tensors and χ⁽²⁾ with their ground state (3 atoms, 196 k-points, 500-point k-mesh for the density and further k-points of its own for the field's response): 37 s on 16 vCPUs (Intel Xeon)."]}}